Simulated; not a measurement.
{"formula": "Cu2HgGeSeS3", "space_group": "Cm", "property": "point defect", "of": {"defect": "N on S's site", "site": ["S", "2a", 0.8938, 0, 0.7505]}, "method": {"name": "r²SCAN supercell at one k-point, searched from several starting structures in PBEsol, corrected for its size, and set against HSE06's band edges", "program": "VASP 6.6.1, with our DFT code for the band edges and the permittivity, and pydefect 0.10.1 for the correction", "known_error": "Twenty-four acceptors' levels were 0.26 eV from measured ones on average, and mostly too deep; formation energies were 0.5 eV off for Schottky and Frenkel pairs, nearly all in halides, and a like calculation of neutral oxygen vacancies was 0.8 eV off."}, "notes": ["N₂ is taken as no richer than at 1000 K and 1 bar, and all else is at 0 K.", "Only the nearest neighbours are listed, so longer bonds may be left out.", "The remaining notes are on the crystal's structure and ground state.", "r²SCAN puts Cu's and Ag's filled d levels too high, so such a compound's gap is typically 0.6 to 1.1 eV too narrow, and can close."], "caution": "Some of these results are doubtful; see the notes after them.", "values": {"host_band_gap_eV": 0.94, "stable_charges": [0, -1], "transition_levels": [{"charges": "0/-1", "above_valence_band_eV": 0.04, "below_conduction_band_eV": 0.9, "kind": "shallow acceptor"}], "formation_energy_with_fermi_level_at_valence_band_top_eV": {"0": 3.18, "-1": 3.23}, "formation_energy_with_fermi_level_in_mid_gap_eV": 2.75, "growth_for_these_energies": {"favours_the_defect": "most", "chemical_potentials_from_elements_at_0_K_eV": {"N": -1.03, "S": -0.6}, "in_equilibrium_with": ["the phases into which the crystal would decompose, in its place", "elemental Ge", "N₂ gas at 1000 K and 1 bar", "solid GeS₂ from the Materials Project"]}}, "structure": {"cell": {"a": 7.894, "b": 7.877, "c": 6.596, "beta": 126.21}, "sites": [["Cu", "4b", 0, 0.2351, 0], ["Hg", "2a", 0.4911, 0, 0.4839], ["Ge", "2a", 0.9815, 0, 0.4806], ["Se", "2a", 0.3548, 0, 0.7649], ["S", "2a", 0.8938, 0, 0.7505], ["S", "4b", 0.3546, 0.2751, 0.2156]], "relaxed_in": "r²SCAN", "starting_structure": "a calculated one from the Open Quantum Materials Database"}, "ground_state": {"method": "r²SCAN", "program": "our DFT code", "energy_above_hull_meV_per_atom": 24, "magnetic_order": "none"}, "notes_on_the_results": {"notes": ["Charges from +1 to −1 were calculated, in a supercell of 48 atoms whose images lie 10.3 Å apart. There, at one mean-value k-point, away from Γ, VASP relaxed twelve defect structures with PBEsol, and then, with r²SCAN, the best at each charge that the defect held. A relaxation stops, often at its first step in the second functional, once it is predicted to gain under 4 meV more in the first or 8 meV in the second, and that gain is counted. One that runs out of steps may have up to 50 meV left. The size correction (after Kumagai and Oba) uses a static permittivity of 12.9 to 16.3 by axis, from our DFT code's perturbation theory with r²SCAN. That functional gives this crystal a direct gap of only 0.24 eV, so the permittivity is a rough one, from a coarse k-mesh that avoids the points of high symmetry. Of two sites it is on the one that is lowest at a charge of −1, by 0.08 eV in PBEsol. Its other charges were started only there, and on another site its levels may differ.", "Aligned by the mean electrostatic potential, HSE06's valence-band top lies 0.58 eV below r²SCAN's, and its conduction-band bottom 0.12 eV above r²SCAN's, whose gap is 0.24 eV with the supercell's settings. These values leave out spin–orbit coupling, which hardly changes the ground state's gap. Unless it is said below, a deep level stays put while those edges move, so its depth changes by that edge's shift.", "The level (0/−1) is shallow: no deeper state of its hole was found by a search that began in PBEsol, and a hydrogen-like model with a calculated band mass of 0.68 free-electron masses binds it by roughly 0.043 eV.", "At a charge of −1, it has 1 Ge at 1.84 Å, 2 Cu at 1.98 Å and 1 Hg at 2.20 Å, where S had 1 Ge at 2.26 Å, 2 Cu at 2.28 Å and 1 Hg at 2.57 Å.", "These energies put the crystal 24 meV per atom above its competing phases of other formulas, which is within the functional's error, so it is taken as level with them, which narrows the chemical potentials' range or fixes them.", "With the Fermi level at the valence-band top, the formation energy is 4.78 eV at a charge of +1. By these runs that charge is never stable, and in a larger cell the defect may not keep it."]}, "run_times": {"this_property": ["Our DFT code, r²SCAN single point (8 atoms, 60 k-points): 10 s on 4 vCPUs (AMD EPYC).", "Our DFT code, HSE06 single point with band energies, 2 runs (8 atoms, 100 k-points): 84 s (bands at 3 k-points) and 1.8 min (bands at 5 k-points) on 16 vCPUs (AMD EPYC).", "Our DFT code, HSE06 single point (8 atoms, 100 k-points): 56 s on 16 vCPUs (AMD EPYC).", "Our DFT code, r²SCAN single point with band energies (8 atoms, 128 k-points, bands at 4 k-points): 15 s on 4 vCPUs (AMD EPYC).", "Our DFT code, r²SCAN DFPT permittivity and Born charges with their ground state (8 atoms, 60 k-points): 2.8 min on 16 vCPUs (AMD EPYC).", "Our DFT code, r²SCAN DFPT Γ-point phonons with their ground state (8 atoms, 60 k-points): 13 min on 16 vCPUs (AMD EPYC).", "pydefect, finite-size charge corrections, 12 runs: 2 to 3 s each on 4 vCPUs, summing to 26 s.", "Its runs, timed or not, include those on the perfect crystal, and any on an element, but not those behind its hull of competing phases."]}}